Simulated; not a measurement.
{"formula": "Rb3Nd2SmO6", "space_group": "C2/m", "property": "effective masses", "method": {"name": "r²SCAN without spin–orbit coupling or phonons, as the bare bands' conductivity masses, averaged over each edge's carriers at 300 K", "program": "Our DFT code and BoltzTraP2 26.3.1"}, "notes": ["A carrier's mass is the harmonic mean over directions.", "The distance to the next band is the least at one k-point, among the states within 0.1 eV of the edge.", "Real 4f levels, which are left out, can lie within the gap, and then take the place of a band edge.", "Coordinates of k are in the reciprocal axes of the conventional cell.", "The remaining notes are on the crystal's structure and ground state.", "Nd and Sm are calculated as trivalent, with their 4f electrons held in the core, so those moments and levels are left out. Their PAW files are pslibrary's, regenerated with an added f projector that was set by agreement with VASP.", "Sm's empty 4f level may really lie below the conduction band, and narrow the gap.", "The gap in r²SCAN is usually too narrow, unless a real 4f level lies inside it."], "caution": "Some of these results are doubtful; see the notes after them.", "structure": {"cell": {"a": 6.278, "b": 10.874, "c": 6.88, "beta": 107.71}, "sites": [["Rb", "2a", 0, 0, 0], ["Rb", "4g", 0, 0.3339, 0], ["Nd", "4h", 0, 0.1667, 0.5], ["Sm", "2d", 0, 0.5, 0.5], ["O", "4i", 0.2314, 0, 0.6816], ["O", "8j", 0.2251, 0.3354, 0.6816]], "relaxed_in": "r²SCAN", "starting_structure": "a calculated one from the Alexandria database"}, "values": {"electron_mass_mₑ": 0.62, "electron_masses_by_direction_mₑ": {"along b": 0.61, "normal to the bc plane": 0.61, "along c": 0.62}, "electron_density_of_states_mass_mₑ": 1.3, "effective_density_of_conduction_states_at_300_K_per_cm3": 3.9e+19, "conduction_bottom_at": "zone-boundary point k = (0, 1, 0)", "distance_to_the_next_conduction_band_eV": 0.74, "hole_mass_mₑ": 3.0, "hole_masses_by_direction_mₑ": {"at 9° from a": 2.4, "along b": 2.7, "at 9° from the normal to the ab plane": 4.7}, "hole_density_of_states_mass_mₑ": 9.2, "effective_density_of_valence_states_at_300_K_per_cm3": 7e+20, "valence_top_at": "Γ", "distance_to_the_next_valence_band_eV": 0.0}, "ground_state": {"method": "r²SCAN", "program": "our DFT code", "energy_above_hull_meV_per_atom": 1, "magnetic_order_without_4f_moments": "none"}, "notes_on_the_results": {"notes": ["Two bands meet at the valence top, to within 5 meV."], "on_the_method": {"known_error": "We have no test on bands as narrow as its holes', whose masses depend strongly on the functional, and whose real carriers often hop as small polarons."}}, "run_times": {"this_property": ["Our DFT code, r²SCAN single point with band energies, 5 runs (12 atoms, 45 k-points): from 6 s (bands at 77 k-points) to 24 s (bands at 285 k-points) on 16 vCPUs (Intel Xeon), summing to 76 s.", "BoltzTraP2, band interpolation and Boltzmann transport (12 atoms, 9 bands, 590 irreducible k-points): 12 s on 4 vCPUs (AMD EPYC).", "Together these used 21 vCPU-minutes."]}}